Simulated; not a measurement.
{"formula": "C22H34Cu2I2O4S4", "space_group": "C2/m", "property": "Bader charges", "method": {"name": "r²SCAN+rVV10, with Bader's analysis of the density", "program": "our DFT code", "known_error": "In our tests on over 100 crystals, our DFT code's and VASP's mean charges of an element differed by 0.01 e in the median, and by about 0.3 e at most, in perchlorates, where our DFT code's match a calculation with all the electrons."}, "notes": ["Sites are numbered by element in the order of the structure's list, and are given only where an element's atoms differ by 0.05 e or more.", "A Bader charge is not an oxidation state: in a salt it's usually smaller, and in an alloy it also counts how the atoms share the space.", "Our own script averages the atoms' charges, and gives any maximum of the density on a bond between two like atoms of a non-metal or metalloid to those atoms.", "The values leave out spin–orbit coupling.", "The remaining notes are on the crystal's structure and ground state.", "r²SCAN binds monovalent Cu in halides too weakly against divalent Cu and the metal, by 0.3 to 0.5 eV for each Cu atom in our tests against measurement. So it makes the real CuCl, CuBr and CuI unstable, and halides with less Cu too stable.", "r²SCAN+rVV10 puts Cu's and Ag's filled d levels too high, so such a compound's gap is typically 0.6 to 1.1 eV too narrow, and can close."], "values": {"mean_charges_e": {"Cu": 0.41, "H": 0.05, "C": 0.14, "O": -1.13, "S": -0.04, "I": -0.51}, "charges_of_unlike_sites_e": {"H1": 0.09, "H2": 0.05, "H3": 0.06, "H4": 0.07, "H5": 0.05, "H6": 0.02, "H7": 0.01, "H8": 0.05, "H9": 0.08, "C1": -0.06, "C2": 0.0, "C3": -0.09, "C4": 0.49, "C5": 0.51, "C6": -0.1}, "mean_basin_volumes_Å3": {"Cu": 14.4, "H": 6.2, "C": 8.7, "O": 12.6, "S": 23.1, "I": 47.9}}, "structure": {"cell": {"a": 8.159, "b": 18.673, "c": 9.286, "beta": 106.4}, "sites": [["Cu", "4i", 0.1692, 0, 0.5552], ["H", "4g", 0, 0.3685, 0], ["H", "8j", 0.0825, 0.1491, 0.1324], ["H", "8j", 0.0846, 0.3668, 0.7806], ["H", "8j", 0.102, 0.4439, 0.6772], ["H", "8j", 0.0769, 0.1559, 0.627], ["H", "8j", 0.1932, 0.1954, 0.0208], ["H", "8j", 0.2156, 0.2389, 0.3716], ["H", "8j", 0.159, 0.2628, 0.7567], ["H", "8j", 0.2095, 0.1305, 0.8027], ["C", "4g", 0, 0.4267, 0], ["C", "8j", 0.01, 0.4624, 0.8708], ["C", "8j", 0.0252, 0.418, 0.7414], ["C", "8j", 0.0806, 0.1972, 0.0637], ["C", "8j", 0.2361, 0.265, 0.272], ["C", "8j", 0.2087, 0.1578, 0.6984], ["O", "8j", 0.086, 0.2608, 0.1493], ["S", "8j", 0.1765, 0.3974, 0.4017], ["I", "4i", 0.0266, 0, 0.2598]], "relaxed_in": "r²SCAN+rVV10", "starting_structure": "a measured one from the Crystallography Open Database"}, "ground_state": {"method": "r²SCAN+rVV10", "program": "our DFT code", "energy_above_hull_meV_per_atom": 147, "magnetic_order": "none"}, "run_times": {"this_property": ["Our DFT code, r²SCAN+rVV10 single point with Bader charges (68 atoms, 60 k-points): 38 s on 16 vCPUs (AMD EPYC)."]}}